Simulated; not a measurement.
{"formula": "Sr2Ga2S5", "space_group": "Pbca", "property": "surface energy and band edges", "of": {"face": "(0 0 1)", "termination": "Sr, with S at 0.37 Å beneath it as cut"}, "method": {"name": "r²SCAN on a slab, with HSE06 for the band edges that are marked so", "program": "dft", "known_error": "In our tests on ten faces, ionisation energies were on average 0.4 eV off in HSE06 and 0.8 in r²SCAN, and up to 1.1 and 1.7 too low (MgO), and seven faces' affinities 0.3 and 0.4 eV off on average, and up to 0.9 and 1.2; the surface energy is untested."}, "notes": ["The band edges are the crystal's own, and leave out the face's states in the gap.", "The cut isn't flat, but goes round some atoms.", "The cut breaks 11.4 Sr–S (2.99 to 3.18 Å) and 2.8 Ga–S (2.34 Å) bonds per nm², besides 2.8 Sr–S (3.63 Å) contacts, for the two new faces together.", "The slab is bare and stoichiometric. A learned potential (PET-OMat) chose its cut and starting positions, from which r²SCAN relaxed it, with its middle held. A reconstruction may have been missed.", "The remaining notes are on the crystal's structure and ground state.", "The gap in r²SCAN is typically 20 to 30% too narrow, by our tests."], "structure": {"cell": {"a": 11.202, "b": 12.569, "c": 12.065}, "sites": [["Sr", "8c", -0.0005, 0.1972, 0.0236], ["Sr", "8c", 0.2478, 0.191, 0.7455], ["Ga", "8c", 0.06, 0.5485, 0.2039], ["Ga", "8c", 0.2245, 0.0273, 0.4633], ["S", "8c", 0.0067, 0.7181, 0.2235], ["S", "8c", 0.0709, 0.5635, 0.8834], ["S", "8c", 0.0964, 0.0243, 0.8788], ["S", "8c", 0.2355, 0.2045, 0.4851], ["S", "8c", 0.2484, 0.0396, 0.1375]], "relaxed_in": "r²SCAN", "starting_structure": "a measured one from the Crystallography Open Database", "slab": {"atoms": 144, "thickness_A": 24.1, "surface_cell": {"a": 11.2, "b": 12.57, "gamma": 90.0}}}, "values": {"surface_energy_J_per_m2": 0.63, "ionisation_energy_eV": 4.7, "electron_affinity_eV": 1.55, "ionisation_energy_hse06_eV": 5.1, "electron_affinity_hse06_eV": 1.37, "gap_at_face_eV": 2.98, "empty_surface_states_below_conduction_bottom_eV": 0.18, "tensile_surface_stress_averaged_over_directions_N_per_m": 0.2, "outer_atoms_move_out_from_slab_middle_A": {"Sr": -0.4}}, "ground_state": {"method": "r²SCAN", "program": "dft", "energy_above_hull_meV_per_atom": 7, "magnetic_order": "none"}, "notes_on_the_results": {"notes": ["Another cut of this face gives 0.65 J/m².", "Another cut of this face gives 0.68 J/m²."]}, "run_times": {"this_property": ["The learned potential PET-OMat, first guess at the structure, which DFT may not use (72 atoms): 16 s on 4 vCPUs (AMD EPYC).", "The learned potential PET-OMat, screening and relaxations of candidate slabs, 4 runs: from 1.7 min (at most 128 atoms, 1 face) to 12 min (at most 200 atoms, 9 faces) on 16 vCPUs (AMD EPYC), summing to 19 min.", "r²SCAN relaxation in a fixed cell (72 atoms, 4 k-points, cell with vacuum, 5 steps): 3.8 min on 4 vCPUs (Intel Xeon 6975P-C).", "r²SCAN relaxation in a fixed cell, 11 runs (4 k-points, cell with vacuum): from 64 s (72 atoms, 5 steps) to 5.0 min (144 atoms, 7 steps) on 16 vCPUs (Intel Xeon), summing to 31 min.", "r²SCAN single point, 4 runs (72 atoms): from 37 s (1 k-point, cell with vacuum) to 2.2 min (12 k-points) on 4 vCPUs, summing to 4.8 min.", "r²SCAN single point, 17 runs: from 26 s (72 atoms, 2 k-points, cell with vacuum) to 3.6 min (144 atoms, 4 k-points, cell with vacuum) on 16 vCPUs (Intel Xeon), summing to 21 min.", "r²SCAN single point with band energies, 7 runs (4 k-points): from 48 s (72 atoms, bands at 1 k-point) to 12 min (144 atoms, bands at 12 k-points, cell with vacuum) on 16 vCPUs, summing to 53 min.", "HSE06 single point (72 atoms, 2 k-points): 27 s on 32 vCPUs (AMD EPYC).", "HSE06 single point, 6 runs (72 atoms, cell with vacuum): from 68 s (1 k-point) to 2.8 min (2 k-points) on 16 vCPUs (Intel Xeon), summing to 13 min.", "Together these used 37 vCPU-hours.", "These runs were for 6 cuts of its faces together."]}}